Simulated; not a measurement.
{"formula": "Ba4CuRe2O12", "space_group": "C2/m", "property": "magnetic ground state among collinear orders", "method": {"name": "r²SCAN+U (U = 3 eV on Cu)", "program": "dft", "known_error": "It can choose the wrong order, or give one to a crystal that really has none, and on three antiferromagnets of divalent Cu in our tests, r²SCAN with a U made the strongest coupling 1.3 to 1.9 times the measured one. Its competing phases and elements may have used any of our builds. Put on one zero, their energies agreed within 0.13 meV per atom in nine of ten, but about one magnetic run in fifty ended in another state."}, "notes": ["The moments are spins alone, and a site's is that within a sphere whose radius is about 0.4 of its atom's shortest bond.", "A label such as O3 counts that element's sites, in the structure's order.", "The values with spin–orbit coupling rest on a further run, with no atom moved and the spins started along c. All the others leave it out.", "In our tests on ten oxides and oxychlorides of divalent Cu, the gap in r²SCAN with a U missed measured ones by 0.4 eV on average, and was from 1.0 too narrow to 0.4 too wide.", "With a U, an order of the d orbitals can distort a crystal far more than it really does."], "caution": "Some of these results are doubtful; see the notes after them.", "structure": {"cell": {"a": 10.129, "b": 5.604, "c": 9.735, "beta": 107.8}, "sites": [["Ba", "4i", 0.1322, 0, 0.3901], ["Ba", "4i", 0.2904, 0, 0.8763], ["Cu", "2a", 0, 0, 0], ["Re", "4i", 0.4254, 0, 0.2588], ["O", "4i", 0.2407, 0, 0.1349], ["O", "4i", 0.3877, 0, 0.6417], ["O", "8j", 0.0348, 0.2558, 0.8693], ["O", "8j", 0.1165, 0.2628, 0.6348]], "relaxed_in": "r²SCAN+U (U = 3 eV on Cu)", "starting_structure": "a calculated one from the Open Quantum Materials Database"}, "values": {"magnetic_order": "ferromagnetic", "kind_of_order_is_decided_in_this_method": false, "net_moment_μB_per_formula_unit": 1.0, "magnetisation_T": 0.044, "site_moments_μB": {"Cu": 0.73, "O3": 0.06}, "with_spin_orbit": {"sizes_of_spin_moments_μB": {"Cu": 0.73}, "net_spin_moment_μB_per_formula_unit": 1.0}, "without_it_on_the_same_k_points": {"sizes_of_spin_moments_μB": {"Cu": 0.73}, "net_spin_moment_μB_per_formula_unit": 1.0}, "list_of_orders": [{"order": "spins opposed in none of the Cu–Cu pairs at 5.60 Å, all at 5.79 Å and none at 9.73 Å", "energy_meV_per_magnetic_atom": 0.0}, {"order": "spins opposed in none of the Cu–Cu pairs at 5.60 Å, all at 5.79 Å and all at 9.73 Å", "energy_meV_per_magnetic_atom": 0.0}, {"order": "parallel spins", "energy_meV_per_magnetic_atom": 0}, {"order": "spins opposed in none of the Cu–Cu pairs at 5.60 Å, none at 5.79 Å and all at 9.73 Å", "energy_meV_per_magnetic_atom": 0.0}, {"order": "spins opposed in all of the Cu–Cu pairs at 5.60 Å, half at 5.79 Å and all at 9.73 Å", "energy_meV_per_magnetic_atom": 0.5}]}, "ground_state": {"method": "r²SCAN+U", "program": "dft", "energy_above_hull_meV_per_atom": 0}, "notes_on_the_results": {"notes": ["By their coarse meshes of k-points, the list's energies can be several meV off.", "The lowest orders that were compared lie within 1 meV per magnetic atom of each other, so in this method the crystal would order only below about 10 K, if at all, unless other pairs of spins couple more strongly.", "The crystal's relaxation began in space group R-3m with 19 atoms in the primitive cell, and didn't keep that symmetry.", "The magnetic order is undecided, since the lowest states are too close to rank with confidence. One of them has opposed spins and no net moment, and the values are for another.", "This is the lowest state found from seven collinear starts. The list's distances and energies, per Cu, are from rougher runs with fewer k-points, on the structure relaxed from parallel spins. With the full k-points, and relaxed only where that promised a gain, the best other state lies within 0.1 meV per Cu of it. The list leaves out further states, from +0.5 up.", "The electrons with a U may settle in several states, and this is the lowest that a search found in this cell. The orbitals with a U have less symmetry than the starting structure, and the atoms were free to follow. A run that starts from free atoms' orbitals, with high parallel spins, ends instead in a metal. That lies 21 meV per atom above the lowest state that a search of the orbitals finds, with both on a starting guess that a learned potential had relaxed and DFT hadn't."]}}